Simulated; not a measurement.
{"fragment": "Zn(C2H5)2Cl", "formula": "ZnC4H10Cl", "face": "Ni(111)", "about": "Part of a network of reactions for the thermal atomic layer deposition of Ni on itself. The slab was cut from the crystal at rev-vdW-DF2's lattice (a = 3.497 Å), and is 6.1 Å thick, with its lowest 50% of atoms held. It's a magnet in rev-vdW-DF2, with up to 0.7 μB on an atom, and the learned potentials that proposed its structures take no spin. In rev-vdW-DF2's tests of this slab with Cl, CO and an adatom, a finer k-mesh than the energies' moved an energy of adsorption by up to 0.01 eV (0.8%), a wider cell (where the site was the same) by 0.007 eV (0.4%), and more held layers by 0.01 eV (0.6%), where the percentages are of those energies' mean size. r²SCAN+rVV10 makes the clean slab a stronger magnet than rev-vdW-DF2 does (0.81 μB an atom against 0.65), and can stand apart on it: counted from CH₄ and H₂, it puts a C atom 0.48 eV higher, against at most 0.13 on the pure metals without spin.", "method": "Plane-wave PAW DFT. rev-vdW-DF2 made the structures and vibrations, from starts that learned potentials proposed, and r²SCAN+rVV10, optB88-vdW and RPBE are single points on those structures. optB88-vdW is close kin to rev-vdW-DF2, so their agreement shows little, and RPBE has no dispersion, so it binds large fragments too weakly. A star marks what is adsorbed. Each fragment is alone in its cell on a clean face, where a film that grows is crowded and rough. Energies are electronic, with no zero-point energy unless they say so. The slab is Ni64, with its lowest 32 atoms held, in a cell of 0.85 nm² by 25 Å, with a dipole correction. Its k-mesh is 2×2 shifted for structures and 3×3 shifted for energies, which are extrapolated from a Gaussian smearing of 0.2 eV. Each energy had a search for lower electronic states. rev-vdW-DF2's also tested for a magnet, and the other methods have spin only where it found one. Free molecules and solids were relaxed in rev-vdW-DF2 too, in cells and meshes of their own, and each method has one cutoff for them and the slab. Atoms count as bonded within 1.22 times the sum of their covalent radii plus 0.1 Å, and hollows of different stacking aren't told apart. Wavenumbers are with the slab held still, so by the reduced mass the stretch of a bond to one of its atoms is too low, by up to about half where that atom is much the lighter.", "search": "The learned potential PET-MAD relaxed 112 starts, which were made by docking it at random sites. Another learned potential relaxed 144 more starts. DFT relaxed 2 of the proposed structures.", "known_errors": ["Against 9 binding energies of H, O and small molecules on Ru, Rh and Ir, derived from measurements, the mean absolute error was 0.33 eV (29% of the mean size) in rev-vdW-DF2, 0.49 (43%) in r²SCAN+rVV10, 0.33 (29%) in optB88-vdW and 0.29 (25%) in RPBE. In rev-vdW-DF2, all of them were too strong. RPBE's error is mostly that of NH₃ and two alkanes, which it binds too weakly or not at all. In rev-vdW-DF2, 7 differences between them of over 0.2 eV (0.61 on average) were 25% off, and 100% had the right sign. So rev-vdW-DF2 missed our pass mark (0.2 eV and 25%, with differences under 50% off and 85% right in sign). Trends between faces are barely tested. No measured case had a halogen, a precursor or a large ligand, or was on Mo or a compound.", "In all 26 whole reactions that were checked against tabulated enthalpies (of metal halides, carbonyls and RuO₄), all four methods put the way from the gaseous precursor to the film too far uphill, by a mean 1.6 to 1.9 eV a molecule (47% to 57% of the mean size). Their spread doesn't show this error, and how it's shared among the steps is unknown.", "A random 75 early fragments were searched again, about three times as hard and from another seed. In rev-vdW-DF2 that found a state over 0.1 eV lower (3% of a mean formation energy) in 6 of them, by at most 0.8 eV. The larger ones among them had had about 50 to 65 starts on PET-MAD, where later ones have 112."], "first_starts_that_became_something_else_on_PET-MAD": {"Zn(C2H5)* + C2H5* + Cl*": 112}, "outcome": "No minimum was found in which it stays whole. In rev-vdW-DF2 the lowest of its starts relaxed to Zn(C2H5)* + C2H5* + Cl*.", "run_times": ["a search for a fragment's poses with the learned potential PET-MAD (80 atoms): 760 s on 16 vCPUs (AMD EPYC).", "relaxations with a learned potential, and not DFT (80 atoms): 57 s on one shared H100.", "rev-vdW-DF2 relaxation of a slab, 3 runs (64 to 80 atoms): 78 to 1,230 s each on 16 vCPUs (AMD EPYC, Intel Xeon).", "rev-vdW-DF2 single point on a slab, with a search for lower electronic states, 2 runs (64 atoms): 123 to 237 s each on 16 vCPUs (AMD EPYC).", "r²SCAN+rVV10 single point on a slab, with a search for lower electronic states (64 atoms): 859 s on 16 vCPUs (AMD EPYC).", "optB88-vdW single point on a slab, with a search for lower electronic states (64 atoms): 463 s on 16 vCPUs (Intel Xeon).", "RPBE single point on a slab, with a search for lower electronic states (64 atoms): 187 s on 16 vCPUs (Intel Xeon)."]}